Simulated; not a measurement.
{"series": "Y adatoms on faces of Rh", "what_changes": "the face", "about": "These values are gathered from the members' own records, and the series may have further members that aren't given here. A pair of members is compared in the methods that have both. The methods disagree on it if two put it in opposite orders, each by more than any stated margin, and it's otherwise too close to tell if one is within that margin. Signs are counted likewise. A percentage is null where the mean size is within the margin. Agreement between methods doesn't show that they're right.", "quantities": [{"quantity": "barrier for hopping, in the easiest direction, in eV", "methods_and_checks": ["Plane-wave PAW in the DFT code. Sites and paths were searched on a learned potential that was corrected to each member's first method, and were converged in every semilocal one, while any hybrid's values are single points. A barrier for hopping is the highest saddle on the lowest route that was found from the adatom's lowest site to a copy of it, less that site's energy. On flat faces, mostly of metals, r²SCAN+rVV10's barriers have a median error of 26% against 87 measurements, which misses our mark of 20%."], "members": [{"member": "Rh(100)", "note": "Its own record lists a doubt.", "r²SCAN+rVV10": 0.503, "PBEsol": 0.522, "RPBE": 0.474}, {"member": "Rh(110)", "note": "Its own record lists a doubt.", "PBEsol": 0.098, "r²SCAN+rVV10": 0.063, "RPBE": 0.088}, {"member": "Rh(111)", "note": "Its own record lists a doubt.", "PBEsol": 0.183, "r²SCAN+rVV10": 0.178, "RPBE": 0.162}], "agreement": {"margin": 0.02, "all methods": {"on_each_member's_sign": {"agree": 3, "disagree": 0}, "on_each_pair's_order": {"agree": 3, "disagree": 0}}, "PBEsol against r²SCAN+rVV10": {"on_each_member's_sign": {"agree": 3, "disagree": 0}, "on_each_pair's_order": {"agree": 3, "disagree": 0}, "mean_difference": 0.0197, "mean_absolute_difference_as_percent_of_the_mean_size": 7.9, "mean_absolute_difference_in_changes_between_members_as_percent_of_their_mean_size": 6.8}, "RPBE against r²SCAN+rVV10": {"on_each_member's_sign": {"agree": 3, "disagree": 0}, "on_each_pair's_order": {"agree": 3, "disagree": 0}, "mean_difference": -0.00667, "mean_absolute_difference_as_percent_of_the_mean_size": 9.4, "mean_absolute_difference_in_changes_between_members_as_percent_of_their_mean_size": 12.3}}}, {"quantity": "adsorption energy, in eV", "methods_and_checks": ["Plane-wave PAW in the DFT code. Sites and paths were searched on a learned potential that was corrected to each member's first method, and were converged in every semilocal one, while any hybrid's values are single points. An adsorption energy is from the clean slab and the free atom, and is negative where the atom binds. Against 26 measured adsorption energies of metal atoms, nearly all on metals, r²SCAN+rVV10's median error is 26% (0.53 eV; always guessing the measured median gives 15%), and it binds too strongly in 21. That misses our mark of 10%."], "members": [{"member": "Rh(100)", "note": "Its own record lists a doubt.", "r²SCAN+rVV10": -7.079, "PBEsol": -7.229, "RPBE": -6.063}, {"member": "Rh(110)", "note": "Its own record lists a doubt.", "PBEsol": -7.206, "r²SCAN+rVV10": -6.859, "RPBE": -6.025}, {"member": "Rh(111)", "note": "Its own record lists a doubt.", "PBEsol": -6.859, "r²SCAN+rVV10": -6.64, "RPBE": -5.719}], "agreement": {"margin": 0.02, "all methods": {"on_each_member's_sign": {"agree": 3, "disagree": 0}, "on_each_pair's_order": {"agree": 3, "disagree": 0}}, "PBEsol against r²SCAN+rVV10": {"on_each_member's_sign": {"agree": 3, "disagree": 0}, "on_each_pair's_order": {"agree": 3, "disagree": 0}, "mean_difference": -0.239, "mean_absolute_difference_as_percent_of_the_mean_size": 3.5, "mean_absolute_difference_in_changes_between_members_as_percent_of_their_mean_size": 44.9}, "RPBE against r²SCAN+rVV10": {"on_each_member's_sign": {"agree": 3, "disagree": 0}, "on_each_pair's_order": {"agree": 3, "disagree": 0}, "mean_difference": 0.924, "mean_absolute_difference_as_percent_of_the_mean_size": 13.5, "mean_absolute_difference_in_changes_between_members_as_percent_of_their_mean_size": 41.5}}}]}